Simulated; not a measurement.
{"formula": "FePd3", "space_group": "Pm-3m", "property": "relaxed structure and ground state", "method": {"name": "PBEsol", "program": "VASP 6.6.1", "in_general": "The crystal is relaxed with density functional theory in VASP, a plane-wave PAW code, using PBEsol, a GGA functional, with spin. DFT starts from a learned potential's guess (PET-MAD or PET-OMat) where that lies near the starting structure, and from the starting structure too where the guess goes far. A few collinear magnetic orders are tried wherever a moment survives, and the relaxation keeps the starting symmetry unless such an order lowers it. All this is at 0 K, for perfectly ordered crystals, without zero-point energy, spin–orbit coupling, a Hubbard U or long-range dispersion forces. VASP gives the energies, forces and stresses, and our own optimiser moves the atoms and the cell, with the stress corrected for the finite cutoff."}, "structure": {"cell": {"a": 3.827}, "sites": [["Fe", "1a", 0, 0, 0], ["Pd", "3c", 0, 0.5, 0.5]], "relaxed_in": "PBEsol", "starting_structure": "a calculated one from the Materials Project", "before_relaxation": {"space_group": "Pm-3m", "cell": {"a": 3.865}, "sites": [["Fe", "1a", 0, 0, 0], ["Pd", "3c", 0, 0.5, 0.5]]}}, "values": {"volume_Å3_per_atom": 14.02, "density_g_per_cm3": 11.11, "formation_energy_eV_per_atom": -0.08, "band_gap_eV": 0.0, "magnetic_order": "ferromagnetic", "net_spin_moment_μB_per_formula_unit": 4.3, "largest_atomic_spin_moment_μB": 3.29}, "notes_on_the_results": {"notes": ["Relaxed FePd₃: space group Pm-3m, 4 atoms in the primitive cell, 14.02 Å³ per atom, 11.11 g/cm³", "Neighbours: Fe has 12 Pd at 2.71 Å [cuboctahedron]. Pd has 4 Fe at 2.71 Å and 8 Pd at 2.71 Å [cuboctahedron]. The shortest Fe–Fe distance is 3.83 Å.", "Formation energy: −0.080 eV per atom, from hcp Fe (space group P6_3/mmc, antiferromagnetic in PBEsol, unlike the real metal; PBEsol puts this form 36 meV per atom lower than bcc Fe) and fcc Pd (space group Fm-3m, ferromagnetic in PBEsol, unlike the real metal).", "Magnetism: ferromagnetic, with a net moment of 4.30 μB per formula unit (μ₀M = 0.894 T). The moments within atomic spheres, whose radii are about 0.4 of each atom's shortest bond and so grow with it, are Fe 3.29, Pd 0.36 μB.", "This is the lowest state found from seven collinear starts. On the structure relaxed from parallel spins, rougher runs with fewer k-points give the states these energies in meV per Fe, by the share of Fe–Fe pairs that are opposed: parallel, 0; 1/3 at 3.83 Å and 2/3 at 5.41 Å, +14.6; 2/3 at 3.83 Å and 2/3 at 5.41 Å, +48; 1/3 at 3.83 Å and half at 5.41 Å, +53; all at 3.83 Å and none at 5.41 Å, +111. With each relaxed and with the full k-points, the best other state lies 41 meV per Fe higher. The list leaves out the state without moments, which lies at +1291.", "Band gap (PBEsol): none, so it is a metal. The density of states at the Fermi level, averaged over about 0.1 eV, is 0.71 per eV per atom. Its spin polarisation is 45%, in favour of the minority spin."]}, "run_times": {"this_calculation": ["VASP, PBEsol single point, 12 runs: from 8 s (4 atoms, 500 k-points, light settings) to 8.9 min (8 atoms, 432 k-points, spin-polarised) on 16 vCPUs, summing to 24 min.", "VASP, PBEsol single point (16 atoms, 128 k-points, spin-polarised, light settings): 4.5 min on 32 vCPUs (AMD EPYC).", "The learned potential PET-OMat, finite-difference Hessian to precondition DFT's relaxation, 3 runs: from 10 s (4 atoms) to 11 s (8 atoms) on 4 vCPUs (AMD EPYC), summing to 32 s.", "VASP, PBEsol relaxation, 4 runs (spin-polarised, 3 steps): from 41 s (4 atoms, 500 k-points) to 7.6 min (8 atoms, 192 k-points) on 16 vCPUs (AMD EPYC), summing to 14 min.", "VASP, PBEsol single point with band energies (4 atoms, 2,048 k-points, bands at 85 k-points, spin-polarised): 64 s on 16 vCPUs (Intel Xeon).", "Together these used 13 vCPU-hours."]}}